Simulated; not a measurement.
{"formula": "RbTlFeCl4", "space_group": "P-1", "property": "band gap", "method": {"name": "HSE06, without phonons or spin–orbit coupling, but for the values that name the coupling", "program": "dft", "known_error": "In our tests on 44 magnetic insulators of 3d metals, HSE06 missed the measured gap, mostly an edge of absorption, by 0.7 eV on average, and was usually too wide."}, "notes": ["Whether the gap is direct is judged in the zone of the magnetic cell, which is twice as large as the crystal's primitive cell and folds its bands.", "Excitations within a partly filled d shell can absorb light far below this gap.", "That is with the moments along c, and is only an estimate, since a magnet's band edges may be other states in the two methods.", "The remaining notes are on the crystal's structure and ground state.", "r²SCAN+U+rVV10 can choose the wrong magnetic order, or give one to a crystal that really has none.", "With a U, an order of the d orbitals can distort a crystal far more than it really does."], "values": {"band_gap_eV": 3.63, "gap_type": "indirect, but nearly direct", "least_direct_gap_eV": 3.66, "band_gap_with_spin_orbit_eV": 3.61, "sizes_of_the_largest_moments_within_atomic_spheres_μB": {"Fe": 3.46}}, "structure": {"cell": {"a": 6.801, "b": 7.006, "c": 9.112, "alpha": 90.89, "beta": 110.19, "gamma": 90.76}, "sites": [["Rb", "2i", 0.1927, 0.2507, 0.0313], ["Tl", "2i", 0.3014, 0.2464, 0.5842], ["Fe", "2i", 0.2046, 0.7446, 0.7711], ["Cl", "2i", 0.0208, 0.9991, 0.2925], ["Cl", "2i", 0.0315, 0.5084, 0.2914], ["Cl", "2i", 0.3554, 0.742, 0.0428], ["Cl", "2i", 0.4324, 0.7783, 0.639]], "relaxed_in": "r²SCAN+U+rVV10 (U = 2.5 eV on Fe)", "starting_structure": "a calculated one from the Alexandria database"}, "ground_state": {"method": "r²SCAN+U+rVV10", "program": "dft", "energy_above_hull_meV_per_atom": 51, "band_gap_eV": 2.93, "band_gap_with_spin_orbit_eV": 2.92, "magnetic_order": "antiferromagnetic"}, "notes_on_the_results": {"notes": ["The gap with spin–orbit coupling is HSE06's, less the 0.02 eV that the coupling takes from the gap in r²SCAN+U+rVV10 on this structure.", "The remaining notes are on the crystal's structure and ground state.", "The crystal's relaxation began in space group P2_1/m with 14 atoms in the primitive cell, and didn't keep that symmetry."]}, "run_times": {"this_property": ["HSE06 single point with band energies (28 atoms, 12 k-points, bands at 6 k-points, spin-polarised): 92 s on 32 vCPUs (Intel Xeon)."]}}